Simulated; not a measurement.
{"formula": "Hg2SnSiAs4", "space_group": "I-4", "property": "lattice thermal conductivity", "of": {"temperature_K": 300}, "method": {"name": "the phonons' Boltzmann equation with three-phonon, four-phonon and isotope scattering but none by electrons, and wave-like tunnelling between branches, on forces from r²SCAN+rVV10", "program": "The DFT code, phono3py 4.13 and FourPhonon 1.3, with our own scripts for the force constants", "known_error": "In our test of r²SCAN near 300 K on 44 crystals that are bonded in three dimensions, it lay typically 13% above single crystals' measured values and 50% above polycrystals', and one in ten was off by a factor of 2. None of those was a metal or a magnet, or held hydrogen."}, "notes": ["Sn and Si are ordered here on sites with like surroundings, over which a real sample may mix them at random. The conductivity is the ordered model's. Scattering by disorder is left out, so the disordered alloy's may be several times lower, above all where it mixes unlike masses.", "The conductivity is a mean over directions, for the perfect lattice as it is at 0 K, whether or not that survives to this temperature.", "The force constants were fitted to the forces in 178 randomly displaced supercells, without the long-range forces of Born charges, which need a gap.", "The strongest bonds set the cubic forces' share, which says little of a loosely held atom.", "The carriers' medians are weighted by the heat that each mode carries, and that of the free path needn't be the product of the other two. These medians follow whichever modes still carry the heat, so more scattering can raise them.", "Branches are counted from the lowest at each wavevector.", "The phonons' mesh has 1,210 wavevectors, and a listed mode's share of the heat is that of all its equivalent wavevectors together. The modes nearest Γ also stand for the longer waves that the mesh misses, so their shares, and those of the lowest frequencies, depend on the mesh. The four-phonon rates are sampled at random, so the lifetime and share of a mode that is scattered mostly that way can be far off.", "Tunnelling between branches is in the conductivity, and is left out of the shares of the heat and of the medians.", "The grains' walls are taken to scatter every phonon. The values by axis within one grain have the bulk crystal's tunnelling.", "An element's sites are numbered in the order in which the structure lists them.", "The heat capacity and the diffusivity too are the vibrations' alone.", "The supercells' electrons are smeared by 0.2 eV, which weakens any anomaly that comes from the Fermi surface.", "Wavevectors q are in the reciprocal axes of the conventional cell.", "The values leave out spin–orbit coupling."], "caution": "The crystal's structure or ground state is in some doubt; see the notes after the results.", "values": {"conductivity_W_per_m_K": 0.88, "conductivity_by_axis_W_per_m_K": {"a": 0.94, "b": 0.94, "c": 0.77}, "isotopically_pure_conductivity_W_per_m_K": 0.89, "conductivity_in_100_nm_grains_W_per_m_K": 0.66, "conductivity_by_axis_within_one_100_nm_grain_W_per_m_K": {"a": 0.69, "b": 0.69, "c": 0.58}, "frequency_below_which_heat_is_carried_in_100_nm_grains_cm-1": {"50%": 39, "90%": 95}, "percent_of_heat_by_the_lowest_three_branches_in_100_nm_grains": 31, "lattice_thermal_diffusivity_mm2_per_s": 0.59, "isochoric_heat_capacity_MJ_per_m3_K": 1.5, "heat_carriers": {"median_free_path_nm": 16, "median_speed_km_per_s": 1.5, "median_lifetime_ps": 9.7, "percent_of_heat_capacity_that_carries_half_the_heat": 0.61}, "frequency_below_which_heat_is_carried_cm-1": {"50%": 32, "90%": 91}, "percent_of_heat_by_frequency_cm-1": {"0 to 20": 36, "20 to 40": 26, "40 to 60": 13, "60 to 80": 7, "80 to 100": 11, "100 to 120": 0, "120 to 140": 1, "over 140": 4}, "percent_of_heat_by_branch": {"1": 21, "2": 17, "3": 6, "4": 10, "5": 15, "6": 5, "7 to 24": 26}, "modes_that_carry_the_most_heat": [{"branch": 2, "at": "q = (1/11, 0, 0)", "equivalent_wavevectors": 4, "frequency_cm-1": 12, "speed_km_per_s": 2.2, "lifetime_ps": 100, "percent_of_heat": 6.8}, {"branch": 1, "at": "q = (1/11, 1/11, 0)", "equivalent_wavevectors": 4, "frequency_cm-1": 12, "speed_km_per_s": 1.5, "lifetime_ps": 170, "percent_of_heat": 5.0}, {"branch": 1, "at": "q = (1/11, 0, 1/5)", "equivalent_wavevectors": 8, "frequency_cm-1": 11, "speed_km_per_s": 1.4, "lifetime_ps": 88, "percent_of_heat": 4.6}, {"branch": 1, "at": "q = (1/11, 0, 0)", "equivalent_wavevectors": 4, "frequency_cm-1": 11, "speed_km_per_s": 1.9, "lifetime_ps": 74, "percent_of_heat": 4.0}, {"branch": 5, "at": "q = (1/11, 0, 1/5)", "equivalent_wavevectors": 8, "frequency_cm-1": 29, "speed_km_per_s": 2.7, "lifetime_ps": 16, "percent_of_heat": 3.1}, {"branch": 5, "at": "q = (1/11, 1/11, 0)", "equivalent_wavevectors": 4, "frequency_cm-1": 29, "speed_km_per_s": 3.4, "lifetime_ps": 17, "percent_of_heat": 2.4}, {"branch": 1, "at": "q = (0, 0, 1/5)", "equivalent_wavevectors": 2, "frequency_cm-1": 13, "speed_km_per_s": 1.9, "lifetime_ps": 64, "percent_of_heat": 2.1}, {"branch": 2, "at": "q = (0, 0, 1/5)", "equivalent_wavevectors": 2, "frequency_cm-1": 13, "speed_km_per_s": 1.9, "lifetime_ps": 64, "percent_of_heat": 2.1}], "heat_capacity_weighted_anharmonic_linewidth_percent_of_frequency": 3.0, "cubic_forces_at_classical_thermal_displacements_percent_of_harmonic": 19, "four_phonon_percent_of_heat_carrying_phonons_scattering": 33, "tunnelling_percent_of_conductivity": 8}, "structure": {"cell": {"a": 5.995, "c": 11.52}, "sites": [["Hg", "2a", 0, 0, 0], ["Hg", "2c", 0, 0.5, 0.25], ["Sn", "2b", 0, 0, 0.5], ["Si", "2d", 0, 0.5, 0.75], ["As", "8g", 0.2289, 0.2697, 0.6332]], "relaxed_in": "r²SCAN+rVV10", "starting_structure": "a calculated one from the Open Quantum Materials Database"}, "ground_state": {"method": "r²SCAN+rVV10", "program": "dft", "energy_above_hull_meV_per_atom": 31, "magnetic_order": "none"}, "notes_on_the_results": {"notes": ["In r²SCAN+rVV10 the crystal has no gap, or one of under 0.1 eV. Heat that electrons carry, which is most of a good metal's, is left out, and so is their scattering of phonons. In our test, InAs, InSb and black phosphorus, whose calculated gaps are under 0.1 eV, came within 13% of their measured conductivities. Cu, TiC and θ-TaN came within 15% of the lattice's part in published calculations that have that scattering, but W was 4 times as high. Al was about 2 to 3.5 times as high as published even without it. TiN, HfN, TaC and NbC, which were checked for their high values, were 4 to 9 times as high as published lattice parts.", "The conductivity would be 68% higher without four-phonon scattering, and 1% lower in the relaxation-time approximation. The rise without four-phonon scattering is more than those collisions' share suggests, partly since it rests on modes with little other scattering, which are sampled coarsely.", "Our own correction for the longest sound waves, which phono3py's mesh samples poorly, gives 13% of the conductivity.", "Tunnelling isn't calculated again for the mean values without four-phonon scattering, with one isotope of each element and in grains, but is held at 0.07 W/(m K).", "By the fitted force constants, the lowest optical mode at Γ is 22 cm⁻¹, moving the atoms mostly perpendicular to c, with 76% of its kinetic energy on Hg (41% on Hg2 and 36% on Hg1) and 19% on As; and the lowest mode of the waves that double the cell, at the zone-boundary point q = (0, 0, 1), is 19 cm⁻¹, moving the atoms mostly perpendicular to c, with 82% of its kinetic energy on Hg (43% on Hg2 and 39% on Hg1) and 17% on As. Under 40 cm⁻¹ the fit can be off by tens of cm⁻¹, and can hide a weak instability.", "A separate calculation of its harmonic spectrum, by frozen waves, found no imaginary mode at its own wavevectors.", "The remaining notes are on the crystal's structure and ground state.", "The ground state's bands, in r²SCAN+rVV10, touch or overlap only slightly, and that functional can close a real gap."]}, "run_times": {"this_property": ["Drawing of randomly displaced supercells: 1 s on 4 vCPUs (Intel Xeon).", "r²SCAN+rVV10 single point, 182 runs: from 11 s (32 atoms, 16 k-points) to 89 s (40 atoms, 60 k-points) on 16 vCPUs (AMD EPYC), summing to 87 min.", "phono3py and FourPhonon, phonon Boltzmann transport with three-phonon scattering and randomly sampled four-phonon processes, after a fit of force constants to given forces (8 atoms, 1,210 three-phonon q-points): 2.3 min on 16 vCPUs (Intel Xeon).", "Together these used 24 vCPU-hours."]}}